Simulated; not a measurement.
{"formula": "RbNiCl3", "space_group": "P6_3/mmc", "property": "magnetic ground state among collinear orders", "method": {"name": "r²SCAN+U (U = 2.4 eV on Ni)", "program": "dft", "known_error": "On oxides and halides with a U in our tests, it told rightly whether a magnet has a net moment or is an antiferromagnet in 158 of 184, missed measured ordered moments by 0.3 μB on average, and gave an order to 10 of 11 that really have none. Its competing phases and elements may have used one too. Put on one zero, their energies agreed within 0.13 meV per atom in nine of ten, but about one magnetic run in fifty ended in another state."}, "notes": ["The moments are spins alone, and a site's is that within a sphere whose radius is about 0.4 of its atom's shortest bond.", "In our tests on five chlorides and bromides, the gap in r²SCAN with a U was up to 1.5 eV too narrow."], "caution": "Some of these results are doubtful; see the notes after them.", "structure": {"cell": {"a": 6.997, "c": 5.928}, "sites": [["Rb", "2c", "1/3", "2/3", 0.25], ["Ni", "2a", 0, 0, 0], ["Cl", "6h", 0.8425, 0.685, 0.25]], "relaxed_in": "r²SCAN+U (U = 2.4 eV on Ni)", "starting_structure": "a measured one from the Crystallography Open Database"}, "values": {"magnetic_order": "antiferromagnetic", "kind_of_order_is_decided_in_this_method": true, "net_moment_μB_per_formula_unit": 0.0, "site_moments_μB": {"Ni": [1.67, -1.67]}, "list_of_orders": [{"order": "the ground state's order (spins opposed in all of the Ni–Ni pairs at 2.96 Å and 2/3 at 7.00 Å)", "energy_meV_per_magnetic_atom": -4.9}, {"order": "spins opposed in all of the Ni–Ni pairs at 2.96 Å and none at 7.00 Å", "energy_meV_per_magnetic_atom": -3.9}, {"order": "spins opposed in half of the Ni–Ni pairs at 2.96 Å and 2/3 at 7.00 Å", "energy_meV_per_magnetic_atom": -3.0}, {"order": "spins opposed in half of the Ni–Ni pairs at 2.96 Å and none at 7.00 Å", "energy_meV_per_magnetic_atom": -1.8}, {"order": "parallel spins", "energy_meV_per_magnetic_atom": 0}]}, "measured": ["The measured magnetic order is antiferromagnetic, at 2 K, by neutron diffraction, on a single crystal (Rheinstädter et al., arXiv:cond-mat/0406144, 2004).", "The measured ordered moment of its Ni atoms is 1.3 μB, at a low temperature, by neutron scattering (quoted by Collins and Petrenko, arXiv:cond-mat/9706153, 1997).", "A real order can be non-collinear, or repeat over a longer distance than any of the few arrangements that are calculated.", "An ordered moment that is measured by neutrons includes the orbital part, and in an antiferromagnet is lowered by zero-point fluctuations of the spins, while a calculated one is the spin within a sphere."], "ground_state": {"method": "r²SCAN+U", "program": "dft", "energy_above_hull_meV_per_atom": 0}, "notes_on_the_results": {"notes": ["By their coarse meshes of k-points, the list's energies can be several meV off.", "Spins are opposed in all of the Ni–Ni pairs at 2.96 Å. The spins form alternating (102) layers, 2.7 Å apart.", "This is the lowest state found from seven collinear starts. The list's distances and energies, per Ni, are from rougher runs with fewer k-points, on the structure relaxed from parallel spins. With the full k-points, and relaxed only where that promised a gain, this state lies 4.9 meV per Ni below parallel spins. Relaxing this order promised next to no gain, so its structure is the one to which the parallel start relaxed. The list leaves out further states, from −1.3 up."]}}